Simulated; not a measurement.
{"formula": "Ag2FeSiS4", "space_group": "Pc", "property": "magnetic ground state among collinear orders", "method": {"name": "r²SCAN", "program": "dft", "known_error": "On insulators without a U in our tests, it told rightly whether a magnet has a net moment or is an antiferromagnet in 124 of 135, missed measured ordered moments by 0.4 μB on average, and gave an order to 9 of 22 that really have none."}, "notes": ["The moments are spins alone, and a site's is that within a sphere whose radius is about 0.4 of its atom's shortest bond.", "A label such as S1 counts that element's sites, in the structure's order."], "caution": "Some of these results are doubtful; see the notes after them.", "structure": {"cell": {"a": 6.436, "b": 6.607, "c": 10.084, "beta": 129.01}, "sites": [["Ag", "2a", 0, 0.1489, 0], ["Ag", "2a", 0.2359, 0.3214, 0.7452], ["Fe", "2a", 0.7458, 0.3178, 0.2396], ["Si", "2a", 0.5008, 0.1857, 0.4935], ["S", "2a", 0.1523, 0.1983, 0.4767], ["S", "2a", 0.4116, 0.3171, 0.2694], ["S", "2a", 0.6124, 0.1237, 0.0062], ["S", "2a", 0.8211, 0.3405, 0.7203]], "relaxed_in": "r²SCAN", "starting_structure": "a calculated one from the Materials Project"}, "values": {"magnetic_order": "antiferromagnetic", "kind_of_order_is_decided_in_this_method": true, "net_moment_μB_per_formula_unit": 0.0, "site_moments_μB": {"Fe": [3.26, -3.26], "S1": [0.04, -0.04], "S2": [0.04, -0.04], "S3": [0.04, -0.04], "S4": [0.03, -0.03]}, "list_of_orders": [{"order": "the ground state's order (spins opposed in none of the Fe–Fe pairs at 5.59 Å, all at 5.64 Å, none at 6.56 Å and half at 6.61 Å)", "energy_meV_per_magnetic_atom": -6.2}, {"order": "spins opposed in none of the Fe–Fe pairs at 5.59 Å, all at 5.64 Å, all at 6.56 Å and half at 6.61 Å", "energy_meV_per_magnetic_atom": -6.1}, {"order": "spins opposed in all of the Fe–Fe pairs at 5.59 Å, none at 5.64 Å, none at 6.56 Å and all at 6.61 Å", "energy_meV_per_magnetic_atom": -5.8}, {"order": "spins opposed in half of the Fe–Fe pairs at 5.59 Å, half at 5.64 Å, half at 6.56 Å and 3/4 at 6.61 Å", "energy_meV_per_magnetic_atom": -5.7}, {"order": "parallel spins", "energy_meV_per_magnetic_atom": 0}]}, "ground_state": {"method": "r²SCAN", "program": "dft", "energy_above_hull_meV_per_atom": 6}, "notes_on_the_results": {"notes": ["By their coarse meshes of k-points, the list's energies can be several meV off.", "Spins are parallel out to 5.59 Å, and opposed in all of the Fe–Fe pairs at 5.64 Å and in all at 6.44 Å. The spins form alternating (100) layers, 5.0 Å apart.", "This is the lowest state found from 13 collinear starts. The list's distances and energies, per Fe, are from rougher runs with fewer k-points, on the structure relaxed from parallel spins. With the full k-points, and relaxed only where that promised a gain, this state lies 6.0 meV per Fe below parallel spins. The list leaves out further states, from −5.4 up.", "Without a U, the gap in r²SCAN of a compound with moments on an open d shell can be several times too narrow."]}}